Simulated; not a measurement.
{"formula": "Sc3Co2Ru", "space_group": "P4/mmm", "property": "electric field gradients and quadrupole couplings", "method": {"name": "r²SCAN", "program": "dft", "known_error": "In our tests on 74 crystals, none a known magnet or with a U, 83 quadrupole couplings lay typically 10% from the measured ones, but small ones can be far off, and in four salts with nearly degenerate d orbitals Fe's Mössbauer splittings were mostly 1.6 to 3 times too large."}, "notes": ["The gradients are for atoms at rest. Vzz is the tensor's principal value of largest size. A coupling is the size of eQVzz/h, for the isotope's tabulated quadrupole moment Q (Stone, IAEA, INDC(NDS)-0833, 2021). A site's number counts its element's sites in the structure's order.", "The gradients are those of the magnetic state, whose order, uneven filling of the orbitals or slight distortion can give a site a gradient or an asymmetry that the structure's symmetry forbids. Where it makes a site's atoms differ, the largest is given. An NQR line leaves out the hyperfine field of that order, which would split it.", "The remaining notes are on the crystal's structure and ground state.", "r²SCAN puts the magnetic metals Cr, Fe and Co too low in energy beside many of their compounds, so one that has been made can seem unstable, most of all where that element is among its competing phases.", "r²SCAN can give a metal moments that are too large, or that the real one lacks, and can choose the wrong order."], "caution": "Some of these results are doubtful; see the notes after them.", "values": {"sites": {"Sc1": {"Vzz_1e21_V_per_m2": 1.39, "asymmetry": 0.0, "Vzz_axis": "along c", "isotope": "45Sc", "quadrupole_coupling_size_MHz": 7.39, "highest_NQR_line_MHz": 1.58}, "Sc2": {"Vzz_1e21_V_per_m2": 0.72, "asymmetry": 0.0, "Vzz_axis": "along c", "isotope": "45Sc", "quadrupole_coupling_size_MHz": 3.85, "highest_NQR_line_MHz": 0.825}, "Co": {"Vzz_1e21_V_per_m2": -1.06, "asymmetry": 0.0, "isotope": "59Co", "quadrupole_coupling_size_MHz": 10.8, "highest_NQR_line_MHz": 2.31}, "Ru": {"Vzz_1e21_V_per_m2": null}}}, "structure": {"cell": {"a": 3.182, "c": 9.357}, "sites": [["Sc", "1a", 0, 0, 0], ["Sc", "2g", 0, 0, 0.3315], ["Co", "2h", 0.5, 0.5, 0.1625], ["Ru", "1d", 0.5, 0.5, 0.5]], "relaxed_in": "r²SCAN", "starting_structure": "a calculated one from the Alexandria database"}, "ground_state": {"method": "r²SCAN", "program": "dft", "energy_above_hull_meV_per_atom": 9, "magnetic_order": "antiferromagnetic"}, "notes_on_the_results": {"notes": ["In 10²¹ V/m², Vzz comes out as +0.12 (asymmetry 0.00) at Ru. That isn't given as a value, since it changes much with the k-points.", "At Co, a coarser mesh of k-points may change the gradient by up to a quarter, or by 0.04 × 10²¹ V/m² where it is small."]}, "run_times": {"this_property": ["r²SCAN single point with electric field gradients, 2 runs (12 atoms, spin-polarised): 19 s (484 k-points) and 40 s (968 k-points) on 16 vCPUs (AMD EPYC)."]}}